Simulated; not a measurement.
{"formula": "Ni6RhPt3", "space_group": "P2_1/m", "property": "Bader charges", "method": {"name": "r²SCAN, with Bader's analysis of the density", "program": "our DFT code", "known_error": "In our tests on over 100 crystals, our DFT code's and VASP's mean charges of an element differed by 0.01 e in the median, and by about 0.3 e at most, in perchlorates, where our DFT code's match a calculation with all the electrons."}, "notes": ["Sites are numbered by element in the order of the structure's list, and are given only where an element's atoms differ by 0.05 e or more.", "A Bader charge is not an oxidation state: in a salt it's usually smaller, and in an alloy it also counts how the atoms share the space.", "Our own script averages the atoms' charges, and gives any maximum of the density on a bond between two like atoms of a non-metal or metalloid to those atoms.", "Electrons between the atoms, as in an electride, count as an atom's unless the density has a maximum there.", "The values leave out spin–orbit coupling.", "The remaining notes are on the crystal's structure and ground state.", "The magnetic orders were compared without spin–orbit coupling, which is strong on Rh, and can change which is lowest.", "r²SCAN can give a metal moments that are too large, or that the real one lacks, and can choose the wrong order."], "structure": {"cell": {"a": 6.946, "b": 4.234, "c": 9.142, "beta": 111.16}, "sites": [["Ni", "2e", -0.0018, 0.25, 0.3245], ["Ni", "2e", 0.1904, 0.25, 0.1317], ["Ni", "2e", 0.3869, 0.25, 0.9284], ["Ni", "2e", 0.6007, 0.25, 0.728], ["Ni", "2e", 0.7922, 0.25, 0.5339], ["Ni", "2e", 0.9896, 0.25, 0.8277], ["Rh", "2e", 0.3888, 0.25, 0.4272], ["Pt", "2e", 0.1817, 0.25, 0.6275], ["Pt", "2e", 0.5851, 0.25, 0.225], ["Pt", "2e", 0.8002, 0.25, 0.0248]], "relaxed_in": "r²SCAN", "starting_structure": "a calculated one from the Alexandria database"}, "values": {"mean_charges_e": {"Ni": 0.29, "Rh": -0.14, "Pt": -0.53}, "charges_of_unlike_sites_e": {"Ni1": 0.3, "Ni2": 0.29, "Ni3": 0.38, "Ni4": 0.27, "Ni5": 0.28, "Ni6": 0.22, "Pt1": -0.52, "Pt2": -0.46, "Pt3": -0.62}, "mean_basin_volumes_Å3": {"Ni": 10.2, "Rh": 14.3, "Pt": 16.7}}, "ground_state": {"method": "r²SCAN", "program": "our DFT code", "energy_above_hull_meV_per_atom": 46, "magnetic_order": "ferromagnetic"}, "run_times": {"this_property": ["Our DFT code, r²SCAN single point with Bader charges (20 atoms, 360 k-points, spin-polarised): 5.5 min on 16 vCPUs (Intel Xeon)."]}}